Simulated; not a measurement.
{"formula": "LaFeB", "space_group": "P4/nmm", "property": "optical response and colour of a metal", "method": {"name": "r²SCAN+rVV10", "program": "dft", "known_error": "In our tests on 21 metals, its reflectance near 633 nm missed the measured one by 4 percentage points in the median, but by 19 to 28 in copper, TiN and AuAl₂, and in an earlier test by 38 in VN."}, "notes": ["The spectrum is that of independent particles, without local fields or spin–orbit coupling. The free electrons' damping isn't calculated, but taken as 0.1 eV. The transitions between bands are smeared by 0.1 eV, and their lifetimes, which would smooth peaks and dips, are left out.", "A reflectance is a flat surface's at normal incidence, and the colour is that of its mirror reflection in daylight. They and ε are means over polarisations. The film is free-standing and has that mean ε, and the sunlight is AM1.5G. The sphere is far smaller than the wavelength, and a value for a range is a mean over photon energy.", "These are the figures of the magnetic order that is given, and can change much with that order. The plasma energy and colour can be far off if the moments are false. Local fields would change ε most for light polarised perpendicular to its layers. r²SCAN+rVV10 misplaces the f levels of La, so the transitions from or to them are unreliable.", "The lowest plasmon is taken as the first energy at which ε₁ rises through zero with an ε₂ under 2, or under 5 if that zero is sharp. The strongest peak of energy loss can lie far higher. Over 8 eV ε₁ often grazes zero, so the plasmon can be many eV wide, and another zero could have counted. Its energy hasn't been tested against measurement.", "The remaining notes are on the crystal's structure and ground state.", "r²SCAN puts the magnetic metals Cr, Fe and Co too low in energy beside many of their compounds, so one that has been made can seem unstable, most of all where that element is among its competing phases.", "r²SCAN+rVV10 can give a metal moments that are too large, or that the real one lacks, and can choose the wrong order."], "caution": "The crystal's structure or ground state is in some doubt; see the notes after the results.", "values": {"unscreened_plasma_energy_of_free_electrons_eV": 2.12, "least_unscreened_plasma_energy_over_polarisations_eV": 0.64, "polarisation_of_plasmon_and_onset": "across c", "lowest_plasmon_eV": 11.16, "interband_onset_eV": null, "reflectance_percent": {"450 nm": 48, "550 nm": 47, "633 nm": 54, "650 nm": 55}, "permittivity_at_633_nm": {"ε1": -2.7, "ε2": 17}, "interband_ε2": {"0.5 eV": 70, "0.75 eV": 54, "1 eV": 35, "1.25 eV": 30, "1.5 eV": 22, "2 eV": 16, "3 eV": 13, "5 eV": 7.4}, "plasmonic_quality_−ε1/ε2_at_633_nm": 0.16, "colour_CIELAB": {"L*": 75, "a*": 4, "b*": 0, "C*": 4}, "sunlight_absorbed_by_an_opaque_piece_percent": 45, "daylight_through_a_10_nm_film_percent": 29, "width_of_hyperbolic_range_eV": 0.0, "absorption_of_a_small_sphere_in_water_um2_per_um3": {"400 to 700 nm": 17, "700 to 1350 nm": 5.6}, "mean_interband_ε2_from_800_to_2500_nm": 41}, "structure": {"origin_choice": 2, "cell": {"a": 3.445, "c": 9.234}, "sites": [["La", "2c", 0.25, 0.25, 0.2915], ["Fe", "2a", 0.75, 0.25, 0], ["B", "2c", 0.25, 0.25, 0.8714]], "relaxed_in": "r²SCAN+rVV10", "starting_structure": "a calculated one, made by putting other elements into a structure from the Materials Project or the Crystallography Open Database and relaxing it with the learned potential PET-OMat"}, "ground_state": {"method": "r²SCAN+rVV10", "program": "dft", "energy_above_hull_meV_per_atom": 42, "magnetic_order": "antiferromagnetic"}, "notes_on_the_results": {"notes": ["The free electrons' plasma energy is 2.12 eV (2.6 across c and 0.6 along c). The plasmon is given for light polarised across c, where the crystal conducts best. That polarisation's ε₁ first rises through zero at 0.27 eV, but with an ε₂ of 96 that is too damped to count as a plasmon. The lowest zero that is sharp, or has little loss, is the plasmon at 11.16 eV. By axis, the lowest plasmons are: none under 8 eV (a zero at 0.27 eV is too damped) across c and 7.19 eV (a zero at 0.87 eV is too damped) along c.", "Up to 8 eV, the mean ε₂ of the transitions between bands has a local peak of 74 at 0.6 eV. For light polarised across c, the ε₂ of the transitions between bands is already over 1 at 0.3 eV, the lowest energy that is looked at, so no onset is given. A clear window, in which it stays under 1 just above the plasmon, is looked for only where the plasmon lies under 5 eV.", "At 633 nm, by axis, ε is −3.6 + 20i across c and −0.81 + 11i along c. Depending on the polarisation, it reflects 57% across c and 46% along c, a contrast of 12 points by the unrounded values.", "The absorption of a small sphere of it in water has no strong, clear peak between 0.5 and 5 eV, but rises to 65 μm² per μm³ by 5 eV. The sphere's plasmon needs ε₁ near −3.5 and a small ε₂.", "From 2.62 eV to 5.48 eV, ε₁ is negative for one polarisation and positive for another, and that is the widest of several such stretches. But to count as hyperbolic it has to be larger in size than ε₂ in both, and no such range is 0.05 eV wide. Within that stretch it comes nearest at 3.84 eV, where ε is −3.9 + 8.7i across c and 3.9 + 7.7i along c.", "The remaining notes are on the crystal's structure and ground state.", "The crystal's relaxation moved far from the starting structure."]}, "run_times": {"this_property": ["r²SCAN+rVV10 single point with independent-particle optics (12 atoms, 392 k-points, 195 bands, k·p interpolation between the k-points, spin-polarised): 83 s on 16 vCPUs (AMD EPYC)."]}}